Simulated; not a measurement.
{"material": "amorphous Si₀.₆Al₀.₄O₀.₇₂N₀.₇₂ on GaN", "family": "amorphous insulators on GaN and silicon carbide", "design": {"channel": "GaN", "host": "Si", "guest": "Al", "share": 0.4, "nitrogen": 0.5}, "what": "one cell of amorphous Si₀.₆Al₀.₄O₀.₇₂N₀.₇₂", "formula": "Al20N36O36Si30", "method": "Quenched from the melt with the learned potential PET-MAD, which also gave the vibrations, and relaxed with its cell in r²SCAN (our DFT code). The gap with vibrations is from one snapshot, so its difference from the gap at rest is noisy. A gap is at Γ. It passes over one filled level for every 20 anions, and up to as many empty ones that are spread over fewer than ten atoms. The optical permittivity is from r²SCAN in VASP.", "check_against_measurements": {"summary": "Barriers for holes were compared with 18 photoemission values from three groups, mostly of simple oxides on GaN. A change of insulator within one group's values was 0.63 eV off, against 1.03 eV for predicting no change, but among the metal oxides alone it was hardly better than predicting no change. Barriers for electrons failed the same check (1.6 eV off, no better than no change), and oxynitrides, the interface's own dipole and the other properties are unchecked.", "properties": {"barrier for holes": {"bar": "missed, with an error in a change of 0.63 eV, where 0.5 was allowed and predicting no change gives 1.03", "least_change_taken_as_resolved": "0.65 eV"}}, "failed": {"barrier for electrons": "an error in a change of 1.63 eV, against a bar of 0.50 and 1.60 for predicting no change"}}, "known_limit": "Against 12 measured cases on GaN and SiC, ten of this method's conduction edges were within about 0.8 eV, as often high as low. MgO's was about 3 eV too low, and that of an oxide of Al and Ti 1.5 eV too high. So a change in the barrier for electrons between insulators was no better than predicting none.", "caveats": ["By our own rule, a cell is partly crystallised if its cations' strongest Bragg peak is over half a perfect crystal's. Glassy ones have 0.15 to 0.4 of it, and some lie between.", "The hybrid's gaps of these glasses can miss those of real films by about 2 eV either way. Silica's is 9.9 eV against a measured 8.9 (Afanas'ev and Stesmans, 2000), and MgO's barriers on GaN are 2.3 eV for holes and 0.1 for electrons, against a measured 1.2 and 2.8 (Supardan and colleagues, 2019)."], "quench_ps": 13.8, "partly_crystallised": false, "density_g_cm3": 2.536, "optical_permittivity_zz": 2.964, "gap_ev": {"r2scan": 2.902, "hse06": 3.815, "dielectric_dependent_pbe0": 5.329, "dielectric_dependent_pbe0_with_vibrations": 5.503}, "cations": {"Al": {"anions_around": 4.15, "median_bond_angstrom": 1.869}, "Si": {"anions_around": 3.9, "median_bond_angstrom": 1.692}}, "largest_force_left_ev_angstrom": 0.02, "structure_from_learned_potential": {"lattice_angstrom": [[11.743, 0.0, 0.0], [0.0, 11.743, 0.0], [0.0, 0.0, 11.743]], "sites_fractional": [["Al", 0.8238, 0.5438, 0.234], ["Si", 0.6615, 0.6418, 0.0473], ["O", 0.8614, 0.8252, 0.7667], ["Al", 0.5194, 0.0433, 0.3193], ["N", 0.7385, 0.2989, 0.9818], ["N", 0.2301, 0.0883, 0.5532], ["N", 0.8576, 0.9266, 0.4838], ["Si", 0.0417, 0.4444, 0.8298], ["Si", 0.3817, 0.8093, 0.7368], ["N", 0.9756, 0.386, 0.0784], ["Si", 0.5371, 0.9529, 0.8517], ["N", 0.0268, 0.2818, 0.2889], ["Al", 0.8546, 0.0623, 0.225], ["N", 0.6982, 0.2695, 0.7758], ["N", 0.5837, 0.199, 0.3552], ["N", 0.5745, 0.3877, 0.1684], ["Si", 0.9206, 0.0427, 0.4249], ["Si", 0.6124, 0.6777, 0.3334], ["N", 0.0747, 0.7707, 0.8185], ["Si", 0.435, 0.9323, 0.0903], ["N", 0.8932, 0.426, 0.8323], ["N", 0.8739, 0.1837, 0.1335], ["O", 0.2024, 0.1179, 0.3148], ["N", 0.5184, 0.388, 0.9291], ["Si", 0.1812, 0.7594, 0.444], ["Si", 0.1642, 0.2514, 0.7508], ["N", 0.3563, 0.5981, 0.2194], ["O", 0.1496, 0.9001, 0.081], ["Al", 0.66, 0.9339, 0.0835], ["O", 0.84, 0.0612, 0.7051], ["O", 0.9931, 0.0408, 0.2911], ["Al", 0.2624, 0.026, 0.4156], ["Al", 0.0935, 0.5066, 0.0859], ["O", 0.7243, 0.0581, 0.0158], ["O", 0.5378, 0.9702, 0.191], ["Si", 0.3742, 0.5838, 0.3618], ["O", 0.8925, 0.7011, 0.2155], ["N", 0.1125, 0.3238, 0.8682], ["Si", 0.4435, 0.6853, 0.1424], ["Si", 0.8048, 0.1641, 0.0114], ["N", 0.3327, 0.4428, 0.3631], ["O", 0.6041, 0.6165, 0.6223], ["O", 0.6417, 0.9897, 0.4038], ["Al", 0.217, 0.7685, 0.0658], ["O", 0.4029, 0.0138, 0.3902], ["Al", 0.6326, 0.3485, 0.3057], ["O", 0.1056, 0.6567, 0.1461], ["Si", 0.2978, 0.038, 0.8123], ["O", 0.6983, 0.5774, 0.303], ["O", 0.208, 0.045, 0.9186], ["N", 0.2104, 0.3181, 0.6277], ["N", 0.1615, 0.7079, 0.582], ["Si", 0.0907, 0.1516, 0.249], ["Si", 0.8216, 0.3047, 0.8479], ["O", 0.3334, 0.0272, 0.1001], ["Al", 0.8442, 0.803, 0.1105], ["N", 0.5149, 0.8255, 0.7854], ["O", 0.3014, 0.6815, 0.4282], ["N", 0.0419, 0.5483, 0.9417], ["Al", 0.7133, 0.3939, 0.1056], ["Al", 0.5378, 0.5207, 0.5384], ["Al", 0.8287, 0.9082, 0.6499], ["N", 0.4082, 0.2668, 0.5405], ["Si", 0.5413, 0.2533, 0.4955], ["N", 0.5367, 0.9304, 0.9916], ["Si", 0.95, 0.0888, 0.7941], ["Al", 0.2968, 0.3951, 0.52], ["N", 0.0577, 0.1494, 0.7201], ["N", 0.7951, 0.3816, 0.2425], ["O", 0.0083, 0.1089, 0.5028], ["O", 0.4282, 0.773, 0.5991], ["N", 0.9031, 0.1882, 0.897], ["N", 0.1142, 0.1426, 0.1011], ["O", 0.5347, 0.7338, 0.2374], ["N", 0.2789, 0.9099, 0.7424], ["O", 0.7991, 0.9334, 0.1762], ["N", 0.5253, 0.5923, 0.0564], ["O", 0.4302, 0.0403, 0.8425], ["N", 0.1202, 0.4872, 0.4819], ["O", 0.3587, 0.41, 0.0995], ["Si", 0.0204, 0.6634, 0.2549], ["Si", 0.0964, 0.0678, 0.602], ["N", 0.6995, 0.7724, 0.0678], ["Si", 0.7178, 0.884, 0.4686], ["Si", 0.6188, 0.3056, 0.8909], ["Si", 0.1991, 0.0278, 0.0552], ["O", 0.6374, 0.0271, 0.7946], ["O", 0.6851, 0.775, 0.391], ["Si", 0.9161, 0.3088, 0.1972], ["Si", 0.9565, 0.8396, 0.8645], ["O", 0.5099, 0.6064, 0.4076], ["O", 0.9768, 0.9789, 0.8711], ["N", 0.8155, 0.1244, 0.3659], ["O", 0.0778, 0.7218, 0.3606], ["N", 0.7701, 0.5408, 0.0632], ["O", 0.5865, 0.3909, 0.4616], ["N", 0.6856, 0.863, 0.6038], ["O", 0.0583, 0.9378, 0.6355], ["O", 0.2229, 0.6634, 0.9589], ["Al", 0.8954, 0.4931, 0.9772], ["Al", 0.581, 0.7619, 0.6548], ["O", 0.9279, 0.7971, 0.9918], ["N", 0.3685, 0.8, 0.1016], ["Si", 0.3012, 0.1991, 0.6134], ["N", 0.6471, 0.17, 0.5598], ["Al", 0.329, 0.6595, 0.5999], ["O", 0.384, 0.5192, 0.57], ["Al", 0.1471, 0.835, 0.698], ["Al", 0.6931, 0.1257, 0.7033], ["Si", 0.69, 0.124, 0.4295], ["Al", 0.0465, 0.2486, 0.998], ["N", 0.2871, 0.1709, 0.757], ["N", 0.1049, 0.5422, 0.7387], ["O", 0.2013, 0.889, 0.4275], ["O", 0.3118, 0.6868, 0.7482], ["O", 0.1704, 0.4485, 0.2056], ["Al", 0.0801, 0.4218, 0.345], ["Si", 0.3092, 0.459, 0.2187], ["O", 0.9768, 0.5308, 0.285], ["Si", 0.1121, 0.5677, 0.5958], ["Si", 0.4919, 0.4385, 0.0616], ["Si", 0.1258, 0.646, 0.8608]]}, "structure_after_r2scan": {"lattice_angstrom": [[11.831, -0.216, 0.403], [-0.216, 11.372, 0.172], [0.403, 0.172, 12.006]], "sites_fractional": [["Al", 0.8257, 0.5487, 0.228], ["Si", 0.6741, 0.6455, 0.045], ["O", 0.8494, 0.8127, 0.7691], ["Al", 0.5281, 0.0463, 0.3187], ["N", 0.7518, 0.3061, 0.98], ["N", 0.2244, 0.0773, 0.5448], ["N", 0.8473, 0.9272, 0.4925], ["Si", 0.0743, 0.4532, 0.8225], ["Si", 0.3612, 0.7967, 0.7491], ["N", 0.9864, 0.3955, 0.0741], ["Si", 0.5211, 0.9495, 0.8545], ["N", 0.0173, 0.2814, 0.2814], ["Al", 0.861, 0.0615, 0.2265], ["N", 0.7214, 0.2802, 0.7782], ["N", 0.5938, 0.1997, 0.3597], ["N", 0.5814, 0.386, 0.1684], ["Si", 0.919, 0.043, 0.4238], ["Si", 0.6122, 0.6781, 0.3325], ["N", 0.0638, 0.7584, 0.8036], ["Si", 0.4405, 0.9473, 0.0942], ["N", 0.923, 0.4426, 0.8369], ["N", 0.8772, 0.1839, 0.1271], ["O", 0.2007, 0.1341, 0.3106], ["N", 0.5335, 0.3883, 0.937], ["Si", 0.1797, 0.7581, 0.4359], ["Si", 0.1628, 0.2436, 0.7435], ["N", 0.3703, 0.5926, 0.2208], ["O", 0.1516, 0.9181, 0.1274], ["Al", 0.6629, 0.9371, 0.0742], ["O", 0.8317, 0.0574, 0.7123], ["O", 0.9947, 0.039, 0.2906], ["Al", 0.2585, 0.0326, 0.4028], ["Al", 0.1079, 0.509, 0.0886], ["O", 0.7337, 0.0575, 0.0002], ["O", 0.5468, 0.9884, 0.1841], ["Si", 0.3697, 0.5852, 0.3618], ["O", 0.8984, 0.7093, 0.2122], ["N", 0.1259, 0.3207, 0.8606], ["Si", 0.4554, 0.6929, 0.1472], ["Si", 0.8137, 0.1678, 0.0084], ["N", 0.3275, 0.4372, 0.366], ["O", 0.589, 0.6014, 0.63], ["O", 0.636, 0.9861, 0.4141], ["Al", 0.2229, 0.7905, 0.1045], ["O", 0.3988, 0.0206, 0.3736], ["Al", 0.6375, 0.3561, 0.3032], ["O", 0.1168, 0.6619, 0.1524], ["Si", 0.2806, 0.022, 0.8173], ["O", 0.6956, 0.5757, 0.2975], ["O", 0.1936, 0.03, 0.929], ["N", 0.2132, 0.3039, 0.6181], ["N", 0.1547, 0.7027, 0.5728], ["Si", 0.0917, 0.158, 0.2458], ["Si", 0.8432, 0.3173, 0.8474], ["O", 0.3402, 0.043, 0.0914], ["Al", 0.8506, 0.808, 0.1041], ["N", 0.492, 0.8176, 0.7915], ["O", 0.2958, 0.6907, 0.4046], ["N", 0.0915, 0.554, 0.9366], ["Al", 0.7217, 0.3969, 0.1023], ["Al", 0.522, 0.5201, 0.5383], ["Al", 0.8141, 0.8998, 0.6556], ["N", 0.4129, 0.2527, 0.5389], ["Si", 0.5479, 0.2522, 0.4963], ["N", 0.5398, 0.9328, 0.9907], ["Si", 0.942, 0.0854, 0.7923], ["Al", 0.307, 0.377, 0.5134], ["N", 0.0507, 0.1468, 0.7113], ["N", 0.7955, 0.3821, 0.2354], ["O", 0.0055, 0.1118, 0.4967], ["O", 0.3972, 0.7289, 0.6308], ["N", 0.9132, 0.1922, 0.8934], ["N", 0.1221, 0.1565, 0.1011], ["O", 0.5473, 0.7396, 0.2363], ["N", 0.2631, 0.8986, 0.7385], ["O", 0.8049, 0.9371, 0.1695], ["N", 0.5361, 0.5976, 0.0579], ["O", 0.404, 0.018, 0.8606], ["N", 0.0889, 0.4834, 0.4674], ["O", 0.3677, 0.4008, 0.1084], ["Si", 0.0202, 0.6687, 0.2563], ["Si", 0.0871, 0.0675, 0.5928], ["N", 0.7088, 0.7815, 0.0599], ["Si", 0.7094, 0.8779, 0.4792], ["Si", 0.6384, 0.3153, 0.8924], ["Si", 0.2038, 0.0384, 0.0635], ["O", 0.6114, 0.0383, 0.7848], ["O", 0.6832, 0.7696, 0.3985], ["Si", 0.9169, 0.3117, 0.1907], ["Si", 0.9483, 0.826, 0.8556], ["O", 0.5022, 0.6092, 0.4092], ["O", 0.9636, 0.9701, 0.8671], ["N", 0.819, 0.123, 0.364], ["O", 0.0708, 0.722, 0.362], ["N", 0.7846, 0.549, 0.0593], ["O", 0.5842, 0.3965, 0.4587], ["N", 0.6717, 0.8501, 0.6126], ["O", 0.0422, 0.9327, 0.6279], ["O", 0.222, 0.7498, 0.9704], ["Al", 0.9219, 0.5117, 0.9745], ["Al", 0.5608, 0.7455, 0.6673], ["O", 0.932, 0.7753, 0.9846], ["N", 0.3753, 0.8108, 0.1275], ["Si", 0.2991, 0.1811, 0.609], ["N", 0.6537, 0.1764, 0.5603], ["Al", 0.2843, 0.6112, 0.6505], ["O", 0.3694, 0.5074, 0.5727], ["Al", 0.1329, 0.831, 0.6791], ["Al", 0.6955, 0.1364, 0.7036], ["Si", 0.6937, 0.1238, 0.4324], ["Al", 0.0563, 0.2531, 0.9941], ["N", 0.2775, 0.1534, 0.7503], ["N", 0.1326, 0.5183, 0.7035], ["O", 0.1922, 0.8933, 0.412], ["O", 0.2753, 0.6687, 0.7904], ["O", 0.1756, 0.4497, 0.2075], ["Al", 0.0678, 0.4201, 0.3377], ["Si", 0.3134, 0.4531, 0.2236], ["O", 0.9716, 0.5307, 0.2769], ["Si", 0.0937, 0.5577, 0.5778], ["Si", 0.5017, 0.4369, 0.0674], ["Si", 0.1553, 0.6871, 0.878]]}, "run_times": ["r²SCAN and HSE06 on the channel's crystal in our DFT code (4 atoms): 11 s on 16 vCPUs (Intel Xeon).", "melt, quench and vibrations of the glass with PET-MAD, 6 runs (122 atoms): 2,355 to 3,455 s each on 4 vCPUs (AMD EPYC).", "r²SCAN relaxation of the glass in our DFT code, 6 runs (122 atoms): 114 to 512 s each on 16 vCPUs (AMD EPYC, Intel Xeon).", "levels of the glass in our DFT code, once with HSE06 and twice with dielectric-dependent PBE0, 6 runs (122 atoms): 150 to 488 s each on 16 vCPUs (AMD EPYC, Intel Xeon).", "melt and quench of the insulator on the channel with PET-MAD, 10 runs (312 atoms): 882 to 1,394 s each on 16 vCPUs (AMD EPYC, Intel Xeon).", "r²SCAN relaxation of the stack in our DFT code, 10 runs (402 atoms): 335 to 996 s each on 16 vCPUs (AMD EPYC, Intel Xeon)."]}